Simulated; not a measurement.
{"material": "amorphous SiO₂/largely crystalline HfO₂ with an oxide layer of Gd, at 10.9×10¹⁴ cations/cm²", "family": "thinner and thicker dipole layers between amorphous silica and largely crystalline hafnia", "design": {"dopant": "Gd", "codopant": null, "share": 50, "cations": 12}, "added_cations_1e14_per_cm2": {"Gd": 10.88}, "method": "Learned potentials made this structure. NEP89 quenched the two films, and PET-MAD relaxed them, and then, with every mass set to 25 u, melted the middle of the stack at 5000 K, held it at 3200 K for 4.5 ps, cooled it to 1400 K in 9 ps and then to 100 K, and relaxed it. r²SCAN in VASP at 420 eV (PAW, Γ point, dipole correction) then relaxed it for up to 12 steps, towards 0.12 eV/Å. Atoms tagged 0 stayed where the potentials put them, and those tagged 2 moved as one body. A threshold shift is the vacuum step of a blank, which is the same stack with a layer of HfO₂, less this stack's. The learned potential is poor for open 4f shells, so it melted Y in place of Gd, and only the DFT relaxation tells the two apart. There Gd is trivalent, with its 4f electrons held in the core, so their levels are left out of the gap. Our DFT code has no PAW file of Eu, Gd or Yb with 4f in the core, so VASP calculated these cells. The undoped ones are our DFT code's. The blank's layer has as many cations as this one. What HSE06 adds to the blank is taken from a blank with eight. No cell was tested for whether bonds still join the silica to the hafnia.", "check_against_measurements": "At this dose the method failed its check. With La, Al and Y, mean shifts from the blank were 0.37 V off, where predicting no shift gives 0.29, though the three came out in the measured order. From the stack with no layer, which wasn't the check's zero, they were 0.20 V off. The measured values were interpolated or scaled from other doses, and the other elements and quantities are unchecked at this one. Measured with Gd alone, in other stacks: about −0.35 V from a cap of unknown dose, though +0.11 V without the gate's silicon overlayer (Caraveo-Frescas et al., Applied Physics Letters, 2012).", "limits": "There is no silicon channel, gate metal or fixed charge, and the layer was put at the interface by hand. The potentials have no explicit long-range electrostatics. PET-MAD's energies favour large dipoles more than r²SCAN's do, so it probably exaggerates differences between layers. The slab's free faces can set its gap. The melt's height is fixed by an assumed volume for each oxide, which the added thickness mostly repeats.", "note": "This is one small glass. Its step scatters from glass to glass by 0.6 to 1.2 V, depending on the layer, so only the mean of many is a prediction. A state's shares are of its weight inside VASP's PAW spheres, and another division would give other shares.", "zero_of_the_shifts": "The blank only adds HfO₂ to HfO₂, which should shift nothing, yet its vacuum step lies 0.41 ± 0.05 V from that of the stack with no layer, for an unknown cause. So the zero of these shifts is unsure by about that much, and those from the blank were mostly more negative than the measured ones.", "threshold_shift_of_all_cells_V": {"mean": -0.701, "standard_error": 0.078, "cells": 128, "mean_from_the_stack_with_no_layer": -0.291}, "r2SCAN": {"vacuum_step_hafnia_less_silica_eV": -1.991, "slab_gap_eV": 3.851, "highest_filled_state_shares": {"Si": 0.01, "O": 0.97, "Hf": 0.0, "Gd": 0.02}, "lowest_empty_state_shares": {"Si": 0.0, "O": 0.14, "Hf": 0.86, "Gd": 0.0}, "threshold_shift_V": 0.27, "largest_force_left_eV_per_angstrom": 0.064, "dopants": {"Gd": {"effective_coordination_number": 5.27, "oxygen_bond_angstrom": 2.278, "share_of_its_oxygens_on_Si": 0.5, "share_of_its_oxygens_on_Hf": 0.5}}, "Si_O_Si_bridges": 38, "oxygens_on_one_Si": 20, "O_O_bonds": 0}, "structure_from_the_learned_potentials": {"cell_angstrom": [10.5, 10.5, 31.0], "elements": "Si O O Si Si O O O O Si O O O Si O Si O Si O O O O Si O Si Si Si Si O O Si O O O Si Si Si Si O O O O Si O O O Si O O O O O O O O Si O O O O O O O O O Si O Si O Si O Si O O O Hf O O Hf O Hf Hf Hf O O Hf Hf O Hf O O O Hf O Hf O O O O O Hf Hf O O Hf O Hf O O O O O O Hf Hf O O Hf O O O O O Hf O Hf O O O Hf O Hf O O O Hf Hf O O Hf O O O O O Gd Gd O O Gd Gd Gd O Gd O O O O O O O O Gd Gd Gd Gd O O O O O Gd Gd O", "tags": "011110101110101011011100011100110011010010000101001111111101111000100001212211212121211222211211112122212211112111122122121122222212211212112121111111111111111111111111111111", "positions_angstrom": [[6.169, 8.598, 8.567], [8.366, 9.994, 12.178], [10.2, 3.167, 9.73], [9.51, 10.213, 11.116], [7.712, 6.931, 12.422], [3.147, 6.063, 6.808], [1.304, 7.452, 11.452], [7.966, 6.501, 6.065], [2.269, 5.024, 11.141], [5.257, 7.166, 11.161], [1.705, 2.148, 18.178], [3.481, 0.656, 8.228], [6.228, 7.702, 12.399], [1.668, 5.991, 7.498], [5.654, 0.8, 12.869], [1.436, 3.488, 6.199], [3.842, 7.287, 11.847], [10.436, 3.478, 13.835], [7.749, 8.847, 8.759], [2.555, 9.477, 12.59], [5.206, 1.101, 10.252], [0.139, 9.146, 13.829], [9.06, 3.06, 6.545], [9.16, 4.525, 7.189], [2.323, 1.757, 8.416], [6.688, 4.552, 11.386], [2.489, 7.845, 12.472], [1.158, 10.165, 13.126], [2.502, 4.258, 5.186], [5.231, 5.897, 5.408], [8.804, 7.864, 9.534], [5.647, 5.641, 10.771], [0.892, 1.212, 8.937], [1.892, 6.64, 8.978], [1.377, 6.145, 10.476], [0.111, 1.956, 18.371], [6.396, 6.218, 6.552], [5.142, 1.78, 11.707], [6.425, 4.864, 7.489], [9.197, 1.808, 7.578], [8.435, 7.547, 13.673], [5.918, 7.503, 7.408], [6.14, 3.351, 6.912], [2.119, 2.193, 6.863], [5.834, 2.175, 7.982], [2.827, 2.794, 9.507], [3.899, 4.96, 5.835], [0.408, 0.335, 11.823], [10.445, 3.09, 5.604], [4.702, 3.563, 6.163], [4.506, 10.217, 17.868], [10.092, 3.573, 12.192], [7.98, 4.223, 10.457], [5.965, 3.188, 11.746], [10.318, 5.608, 10.501], [9.557, 4.216, 10.759], [2.214, 7.265, 13.942], [8.99, 0.854, 10.068], [7.493, 2.953, 6.03], [2.591, 8.241, 17.593], [8.161, 7.124, 10.858], [9.881, 8.906, 10.17], [10.05, 0.547, 17.731], [9.209, 6.753, 8.396], [0.376, 6.528, 6.578], [5.028, 0.92, 8.646], [5.392, 8.132, 9.902], [9.854, 1.72, 9.06], [5.696, 10.062, 8.146], [9.309, 6.097, 6.948], [1.32, 4.409, 7.559], [4.078, 8.635, 18.08], [7.353, 10.177, 23.996], [9.103, 8.952, 22.187], [2.099, 2.442, 25.762], [5.603, 3.813, 24.287], [6.776, 2.431, 15.879], [1.686, 6.789, 20.578], [3.855, 6.397, 25.389], [2.135, 8.774, 22.167], [2.102, 3.812, 24.289], [3.671, 1.586, 18.407], [9.102, 9.063, 24.289], [3.758, 0.628, 20.139], [5.605, 5.251, 25.813], [7.228, 2.24, 21.745], [0.326, 7.975, 21.563], [7.351, 7.651, 23.805], [0.355, 6.398, 25.389], [0.35, 7.65, 23.805], [9.102, 7.693, 25.762], [5.612, 8.564, 22.012], [8.966, 10.2, 19.397], [5.604, 0.002, 25.812], [2.264, 4.877, 20.25], [7.348, 10.417, 18.229], [6.971, 5.999, 20.697], [7.849, 10.348, 15.473], [2.1, 7.692, 25.764], [7.88, 0.618, 20.808], [2.102, 9.062, 24.291], [7.354, 6.398, 25.388], [3.847, 7.65, 23.806], [5.59, 3.577, 22.168], [0.353, 1.149, 25.387], [0.352, 10.176, 23.999], [0.481, 2.498, 21.682], [4.04, 5.803, 21.11], [9.057, 3.355, 22.143], [10.186, 1.577, 19.929], [0.349, 2.4, 23.803], [5.554, 1.068, 21.836], [1.88, 1.155, 21.841], [8.94, 4.903, 20.357], [7.567, 7.673, 21.658], [9.102, 0.001, 25.813], [3.846, 2.4, 23.803], [5.536, 4.578, 20.353], [0.354, 4.927, 24.0], [2.103, 0.0, 25.813], [2.153, 3.679, 22.119], [5.6, 2.443, 25.758], [7.544, 8.555, 19.878], [3.744, 7.725, 21.545], [2.105, 5.25, 25.814], [3.853, 1.149, 25.387], [9.1, 2.443, 25.758], [3.853, 4.926, 23.999], [5.6, 7.692, 25.761], [9.103, 3.814, 24.287], [3.77, 3.275, 20.009], [7.353, 1.149, 25.386], [3.852, 10.176, 23.999], [1.537, 3.437, 13.984], [5.448, 5.238, 18.52], [5.602, 9.064, 24.288], [3.69, 1.963, 21.697], [7.348, 2.402, 23.802], [9.363, 6.459, 21.577], [6.335, 0.624, 16.629], [9.104, 5.252, 25.813], [9.971, 3.214, 17.593], [7.354, 4.929, 23.997], [2.119, 5.087, 18.356], [5.552, 2.1, 18.206], [1.906, 2.997, 11.392], [3.743, 1.172, 14.365], [7.356, 3.522, 20.145], [5.168, 10.255, 15.225], [1.893, 3.962, 16.368], [5.826, 10.195, 20.11], [6.87, 9.682, 13.647], [1.237, 6.124, 16.183], [0.605, 7.146, 18.067], [3.634, 2.256, 16.325], [9.692, 2.261, 14.623], [4.308, 8.384, 19.692], [7.151, 5.278, 16.465], [9.822, 4.825, 14.542], [10.073, 8.301, 16.477], [7.387, 5.337, 12.646], [1.604, 0.627, 14.343], [8.555, 3.702, 16.001], [3.273, 6.939, 15.819], [5.386, 3.915, 16.764], [9.974, 10.402, 15.593], [3.762, 4.937, 15.798], [3.647, 2.098, 12.287], [10.398, 8.769, 19.746], [9.097, 5.981, 18.714], [0.344, 4.138, 20.362], [10.422, 7.084, 14.662], [6.988, 6.702, 18.037], [5.11, 7.752, 17.186]]}, "structure_after_r2SCAN": {"cell_angstrom": [10.5, 10.5, 31.0], "elements": "Si O O Si Si O O O O Si O O O Si O Si O Si O O O O Si O Si Si Si Si O O Si O O O Si Si Si Si O O O O Si O O O Si O O O O O O O O Si O O O O O O O O O Si O Si O Si O Si O O O Hf O O Hf O Hf Hf Hf O O Hf Hf O Hf O O O Hf O Hf O O O O O Hf Hf O O Hf O Hf O O O O O O Hf Hf O O Hf O O O O O Hf O Hf O O O Hf O Hf O O O Hf Hf O O Hf O O O O O Gd Gd O O Gd Gd Gd O Gd O O O O O O O O Gd Gd Gd Gd O O O O O Gd Gd O", "tags": "011110101110101011011100011100110011010010000101001111111101111000100001212211212121211222211211112122212211112111122122121122222212211212112121111111111111111111111111111111", "positions_angstrom": [[6.169, 8.598, 8.567], [8.368, 9.983, 12.17], [10.194, 3.168, 9.718], [9.505, 10.223, 11.106], [7.706, 6.916, 12.412], [3.147, 6.063, 6.808], [1.263, 7.45, 11.438], [7.966, 6.501, 6.065], [2.261, 5.038, 11.162], [5.246, 7.153, 11.136], [1.743, 2.122, 18.238], [3.481, 0.656, 8.228], [6.209, 7.663, 12.391], [1.668, 5.991, 7.498], [5.662, 0.816, 12.865], [1.436, 3.488, 6.199], [3.813, 7.302, 11.767], [10.444, 3.419, 13.803], [7.749, 8.847, 8.759], [2.54, 9.493, 12.505], [5.21, 1.074, 10.251], [0.143, 9.141, 13.775], [9.06, 3.06, 6.545], [9.16, 4.525, 7.189], [2.323, 1.757, 8.416], [6.687, 4.546, 11.351], [2.476, 7.863, 12.41], [1.165, 10.173, 13.092], [2.502, 4.258, 5.186], [5.231, 5.897, 5.408], [8.809, 7.87, 9.529], [5.632, 5.628, 10.751], [0.892, 1.212, 8.937], [1.892, 6.64, 8.978], [1.368, 6.142, 10.466], [0.156, 1.91, 18.4], [6.396, 6.218, 6.552], [5.149, 1.778, 11.688], [6.425, 4.864, 7.489], [9.197, 1.808, 7.578], [8.41, 7.519, 13.683], [5.918, 7.503, 7.408], [6.14, 3.351, 6.912], [2.119, 2.193, 6.863], [5.834, 2.175, 7.982], [2.857, 2.814, 9.472], [3.899, 4.96, 5.835], [0.392, 0.371, 11.817], [10.445, 3.09, 5.604], [4.702, 3.563, 6.163], [4.536, 10.233, 17.886], [10.025, 3.574, 12.189], [7.969, 4.24, 10.405], [5.979, 3.178, 11.713], [10.312, 5.6, 10.494], [9.539, 4.216, 10.74], [2.242, 7.29, 13.889], [8.98, 0.866, 10.067], [7.493, 2.953, 6.03], [2.632, 8.273, 17.564], [8.169, 7.135, 10.859], [9.887, 8.921, 10.159], [10.103, 0.493, 17.774], [9.209, 6.753, 8.396], [0.376, 6.528, 6.578], [5.028, 0.92, 8.646], [5.402, 8.136, 9.9], [9.854, 1.72, 9.06], [5.696, 10.062, 8.146], [9.309, 6.097, 6.948], [1.32, 4.409, 7.559], [4.112, 8.649, 18.076], [7.391, 10.167, 23.961], [9.144, 8.938, 22.172], [2.138, 2.432, 25.726], [5.642, 3.803, 24.251], [6.769, 2.383, 15.836], [1.746, 6.77, 20.616], [3.893, 6.387, 25.354], [2.169, 8.77, 22.154], [2.141, 3.802, 24.253], [3.71, 1.602, 18.411], [9.14, 9.053, 24.254], [3.777, 0.658, 20.143], [5.644, 5.241, 25.777], [7.269, 2.259, 21.718], [0.368, 7.964, 21.546], [7.39, 7.641, 23.769], [0.393, 6.388, 25.354], [0.388, 7.64, 23.769], [9.141, 7.683, 25.727], [5.651, 8.551, 21.991], [8.999, 10.184, 19.421], [5.643, -0.008, 25.776], [2.315, 4.875, 20.237], [7.396, 10.418, 18.244], [7.027, 6.006, 20.656], [7.849, 10.319, 15.495], [2.138, 7.682, 25.729], [7.931, 0.631, 20.822], [2.14, 9.052, 24.255], [7.393, 6.388, 25.353], [3.886, 7.64, 23.77], [5.638, 3.606, 22.146], [0.391, 1.139, 25.351], [0.391, 10.166, 23.963], [0.521, 2.504, 21.668], [4.096, 5.81, 21.085], [9.094, 3.365, 22.125], [10.217, 1.564, 19.959], [0.387, 2.39, 23.767], [5.594, 1.116, 21.818], [1.925, 1.186, 21.848], [8.988, 4.892, 20.344], [7.615, 7.656, 21.64], [9.141, -0.009, 25.777], [3.885, 2.39, 23.768], [5.585, 4.6, 20.334], [0.393, 4.917, 23.964], [2.142, -0.01, 25.778], [2.205, 3.684, 22.095], [5.638, 2.433, 25.722], [7.624, 8.549, 19.879], [3.766, 7.714, 21.524], [2.144, 5.24, 25.778], [3.892, 1.139, 25.352], [9.138, 2.433, 25.723], [3.892, 4.916, 23.964], [5.639, 7.682, 25.725], [9.142, 3.804, 24.251], [3.827, 3.297, 19.984], [7.392, 1.139, 25.35], [3.89, 10.166, 23.964], [1.55, 3.352, 13.903], [5.49, 5.248, 18.508], [5.641, 9.054, 24.253], [3.728, 1.99, 21.673], [7.387, 2.392, 23.766], [9.402, 6.462, 21.541], [6.354, 0.6, 16.639], [9.142, 5.242, 25.777], [10.001, 3.159, 17.62], [7.392, 4.919, 23.961], [2.136, 5.091, 18.353], [5.594, 2.086, 18.19], [1.885, 2.98, 11.355], [3.756, 1.235, 14.369], [7.396, 3.53, 20.124], [5.162, 10.278, 15.25], [1.875, 3.97, 16.325], [5.863, 10.205, 20.104], [6.852, 9.666, 13.644], [1.318, 6.151, 16.15], [0.655, 7.138, 18.061], [3.615, 2.286, 16.366], [9.705, 2.202, 14.594], [4.314, 8.385, 19.69], [7.197, 5.284, 16.428], [9.918, 4.762, 14.59], [10.072, 8.255, 16.451], [7.386, 5.316, 12.622], [1.636, 0.587, 14.337], [8.576, 3.646, 16.021], [3.343, 6.972, 15.755], [5.402, 3.928, 16.727], [9.997, 10.384, 15.59], [3.769, 4.928, 15.721], [3.657, 2.11, 12.258], [10.44, 8.761, 19.757], [9.169, 5.927, 18.703], [0.395, 4.144, 20.369], [10.451, 7.06, 14.61], [7.057, 6.721, 18.03], [5.165, 7.783, 17.193]]}, "run_times": ["melt and quench of 2 cells with the learned potential PET-MAD, 64 runs (174 atoms): 2,160 to 6,438 s each on 4 vCPUs (AMD EPYC, Intel Xeon).", "r²SCAN relaxation in VASP, 128 runs (174 atoms): 1,332 to 7,507 s each on 16 vCPUs (AMD EPYC, Intel Xeon).", "HSE06 single point in VASP, 4 runs (174 atoms): 1,498 to 1,744 s each on 16 vCPUs (AMD EPYC)."]}